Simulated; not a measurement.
{"material": "amorphous SiO₂/largely crystalline HfO₂ with an oxide layer of 50% Be and 50% Y", "family": "dipole layers between amorphous silica and largely crystalline hafnia", "design": {"dopant": "Be", "codopant": "Y", "share": 50}, "added_cations_1e14_per_cm2": {"Be": 3.63, "Y": 3.63}, "method": "Learned potentials made this structure. NEP89 quenched the two films, and PET-MAD relaxed them, and then, with every mass set to 25 u, melted the middle of the stack at 5000 K, held it at 3200 K for 4.5 ps, cooled it to 1400 K in 9 ps and then to 100 K, and relaxed it. r²SCAN at 500 eV (PAW, Γ point, dipole correction) then relaxed it for up to 12 steps, towards 0.12 eV/Å. Atoms tagged 0 stayed where the potentials put them, and those tagged 2 moved as one body. The undoped stacks' and crystalline oxides' values were calculated beforehand in the DFT code, with the same PAW files. A threshold shift is the vacuum step of a blank, which is the same stack with a layer of HfO₂, less this stack's.", "check_against_measurements": "This method missed its check: for six elements, differences between mean shifts were 0.32 V off, where 0.25 was allowed and predicting no change gives 0.44. That supports a large change's direction, and not its size. The other quantities are unchecked. No measured shift was compared for Be. Measured with Y alone, in other stacks: −0.14 V for 0.1 nm of its oxide, and −0.22 V for 0.7 nm (Zheng et al., IEEE Transactions on Electron Devices, 2022).", "limits": "There is no silicon channel, gate metal or fixed charge, and the layer was put at the interface by hand. The potentials have no explicit long-range electrostatics. PET-MAD's energies favour large dipoles more than r²SCAN's do, so it probably exaggerates differences between layers. The slab's free faces can set its gap. The melt's height is fixed by an assumed volume for each oxide, which the added thickness mostly repeats.", "note": "This is one small glass. Its step scatters from glass to glass by 0.6 to 1.2 V, depending on the layer, so only the mean of many is a prediction. A state's shares are as the DFT code divides it among the atoms, and another division would give other shares.", "zero_of_the_shifts": "The blank only adds HfO₂ to HfO₂, which should shift nothing, yet its vacuum step lies 0.26 ± 0.05 V from that of the stack with no layer, for an unknown cause. So the zero of these shifts is unsure by about that much, and those from the blank were mostly more negative than the measured ones. This layer's mean shift is negative from the blank and positive from the stack with no layer, so the calculation doesn't show which way it moves a threshold.", "threshold_shift_of_all_cells_V": {"mean": -0.148, "standard_error": 0.07, "cells": 128, "mean_from_the_stack_with_no_layer": 0.117}, "r2SCAN": {"vacuum_step_hafnia_less_silica_eV": -1.864, "slab_gap_eV": 4.321, "highest_filled_state_shares": {"Si": 0.02, "O": 0.96, "Hf": 0.01, "Y": 0.01, "Be": 0.0}, "lowest_empty_state_shares": {"Si": 0.0, "O": 0.42, "Hf": 0.57, "Y": 0.01, "Be": 0.0}, "threshold_shift_V": -0.228, "largest_force_left_eV_per_angstrom": 1.053, "dopants": {"Be": {"effective_coordination_number": 3.16, "oxygen_bond_angstrom": 1.58, "share_of_its_oxygens_on_Si": 0.36, "share_of_its_oxygens_on_Hf": 0.55}, "Y": {"effective_coordination_number": 4.7, "oxygen_bond_angstrom": 2.229, "share_of_its_oxygens_on_Si": 0.67, "share_of_its_oxygens_on_Hf": 0.39}}, "Si_O_Si_bridges": 42, "oxygens_on_one_Si": 12, "O_O_bonds": 0}, "structure_from_the_learned_potentials": {"cell_angstrom": [10.5, 10.5, 28.0], "elements": "Si O Si Si Si O O O O Si O O Si O O O O O Si O O Si O O Si Si O Si O Si O O O O Si O O Si O Si O O O Si Si O Si Si Si O Si O O O Si O O O O O O O O Si O O O O O Si O O O Hf Hf Hf Hf Hf Hf O Hf O Hf O O O O O Hf Hf O O O O Hf O O O Hf O O O O O Hf O O O O Hf Hf Hf Hf O O O O O O O O Hf O Hf O O O Hf O O O O Hf O O O O Hf O Hf O O Hf O O Y Y O O Be Y O Be O Y O O O O O Be Be", "tags": "111101100011101111100011001001100010010001111001001111000110010000110111121221211111212122211222211112121211212212112211112112211122112222221222111111111111111111", "positions_angstrom": [[8.875, 9.03, 13.495], [6.159, 6.602, 14.363], [7.302, 6.335, 13.22], [2.359, 7.353, 9.312], [8.864, 7.868, 6.203], [0.263, 2.582, 12.132], [1.618, 6.115, 10.024], [5.533, 2.681, 6.541], [7.373, 4.471, 5.901], [2.384, 2.802, 8.756], [2.252, 0.156, 11.913], [9.15, 3.659, 10.057], [5.329, 4.871, 11.657], [10.433, 10.126, 8.431], [4.433, 10.014, 10.271], [8.779, 0.873, 9.748], [7.812, 8.904, 10.077], [3.094, 1.579, 9.492], [8.455, 7.553, 9.351], [9.747, 3.645, 5.252], [7.304, 3.575, 8.345], [9.928, 2.061, 5.632], [6.559, 5.945, 11.854], [1.086, 7.091, 12.477], [4.35, 5.27, 8.66], [6.373, 3.944, 7.051], [2.521, 8.429, 10.493], [0.784, 9.171, 7.419], [3.167, 4.187, 8.541], [0.466, 6.502, 11.08], [10.476, 5.053, 11.632], [6.188, 0.344, 5.522], [8.029, 0.079, 7.367], [1.421, 7.861, 8.105], [0.046, 3.547, 10.893], [2.064, 2.247, 7.293], [4.922, 0.519, 7.874], [5.84, 1.756, 11.771], [10.311, 8.581, 6.282], [8.949, 4.845, 6.033], [3.718, 6.763, 8.74], [9.177, 9.853, 12.125], [8.484, 7.476, 12.991], [8.481, 4.549, 8.906], [4.528, 0.855, 9.402], [1.906, 10.106, 6.736], [2.13, 1.106, 6.159], [8.21, 10.331, 10.882], [5.07, 1.144, 6.374], [5.334, 5.141, 7.392], [3.276, 9.599, 11.342], [4.079, 8.928, 12.637], [5.512, 1.86, 10.166], [9.881, 7.386, 10.204], [7.746, 10.481, 5.761], [3.649, 1.097, 5.576], [9.071, 6.394, 5.528], [5.085, 4.908, 10.055], [10.412, 3.616, 17.178], [9.815, 1.931, 7.261], [0.899, 1.515, 5.161], [3.683, 8.691, 17.085], [9.45, 4.824, 7.59], [9.256, 0.728, 8.2], [8.181, 7.773, 7.688], [7.981, 8.925, 5.322], [5.878, 3.371, 12.152], [7.132, 0.73, 11.708], [8.751, 1.072, 5.044], [0.786, 9.687, 15.215], [7.92, 5.997, 9.436], [1.128, 3.217, 9.709], [3.684, 6.143, 17.324], [7.081, 9.095, 22.527], [5.259, 7.481, 17.721], [8.831, 6.511, 21.428], [5.328, 1.259, 21.425], [3.528, 4.796, 18.854], [5.329, 6.509, 21.429], [5.169, 3.225, 15.604], [7.07, 4.806, 18.912], [5.369, 3.681, 18.946], [8.849, 2.281, 17.794], [1.708, 3.73, 18.95], [1.828, 10.39, 22.896], [8.845, 3.714, 19.214], [0.084, 5.102, 20.948], [0.065, 6.555, 17.589], [0.08, 9.098, 22.527], [1.829, 6.509, 21.432], [0.076, 10.352, 20.943], [3.919, 0.7, 17.021], [5.12, 9.747, 14.995], [3.578, 10.347, 20.941], [0.08, 3.846, 22.529], [7.081, 2.372, 21.137], [1.827, 2.696, 22.953], [5.308, 6.22, 19.345], [8.616, 7.359, 17.425], [8.816, 6.632, 15.681], [8.675, 6.253, 19.225], [8.831, 7.947, 22.954], [7.756, 9.548, 14.485], [5.329, 10.388, 22.898], [7.088, 10.129, 18.776], [0.081, 7.628, 21.137], [7.149, 1.021, 17.316], [4.862, 1.011, 12.825], [8.828, 10.388, 22.902], [3.597, 10.142, 18.765], [8.831, 1.26, 21.427], [3.58, 9.095, 22.526], [0.227, 10.075, 18.736], [1.829, 7.949, 22.956], [5.33, 0.982, 19.239], [6.836, 6.132, 17.333], [7.082, 10.345, 20.942], [3.579, 7.622, 21.14], [6.847, 8.724, 16.972], [2.41, 9.703, 14.96], [8.914, 9.06, 18.596], [5.412, 2.242, 17.455], [0.079, 2.38, 21.134], [1.588, 2.421, 17.331], [1.879, 8.911, 18.897], [7.08, 7.622, 21.138], [8.826, 5.138, 22.899], [1.918, 7.386, 17.293], [8.765, 0.977, 19.341], [10.494, 1.089, 17.425], [5.33, 2.696, 22.951], [3.576, 5.095, 20.946], [0.069, 4.963, 18.838], [3.504, 3.296, 17.377], [7.077, 5.096, 20.943], [3.579, 2.373, 21.138], [5.328, 5.137, 22.901], [3.578, 3.844, 22.529], [8.831, 2.696, 22.955], [1.827, 1.261, 21.424], [5.352, 8.948, 19.085], [5.33, 7.947, 22.952], [7.08, 3.844, 22.527], [1.829, 5.139, 22.908], [0.248, 0.624, 14.787], [10.276, 6.264, 14.198], [6.81, 4.796, 15.423], [7.287, 3.52, 17.207], [4.059, 5.399, 12.518], [3.633, 3.222, 15.76], [3.134, 7.084, 13.466], [1.78, 6.749, 15.298], [3.782, 9.893, 15.877], [1.918, 6.208, 19.228], [1.594, 1.517, 13.391], [2.247, 2.717, 15.346], [10.313, 8.669, 14.275], [1.937, 0.994, 19.095], [0.571, 9.081, 16.749], [8.192, 5.05, 13.758], [6.575, 9.369, 15.421], [4.801, 10.106, 13.492]]}, "structure_after_r2SCAN": {"cell_angstrom": [10.5, 10.5, 28.0], "elements": "Si O Si Si Si O O O O Si O O Si O O O O O Si O O Si O O Si Si O Si O Si O O O O Si O O Si O Si O O O Si Si O Si Si Si O Si O O O Si O O O O O O O O Si O O O O O Si O O O Hf Hf Hf Hf Hf Hf O Hf O Hf O O O O O Hf Hf O O O O Hf O O O Hf O O O O O Hf O O O O Hf Hf Hf Hf O O O O O O O O Hf O Hf O O O Hf O O O O Hf O O O O Hf O Hf O O Hf O O Y Y O O Be Y O Be O Y O O O O O Be Be", "tags": "111101100011101111100011001001100010010001111001001111000110010000110111121221211111212122211222211112121211212212112211112112211122112222221222111111111111111111", "positions_angstrom": [[8.901, 8.836, 13.356], [6.163, 6.264, 14.34], [7.332, 6.162, 13.204], [2.324, 7.274, 9.277], [8.864, 7.868, 6.203], [0.044, 2.453, 12.06], [1.552, 6.009, 9.9], [5.533, 2.681, 6.541], [7.373, 4.471, 5.901], [2.384, 2.802, 8.756], [2.3, 0.012, 11.786], [9.11, 3.635, 10.004], [5.33, 4.753, 11.625], [10.433, 10.126, 8.431], [4.408, 9.921, 10.122], [8.783, 0.863, 9.747], [7.788, 8.881, 10.05], [3.148, 1.632, 9.526], [8.422, 7.532, 9.325], [9.747, 3.645, 5.252], [7.304, 3.575, 8.345], [9.928, 2.061, 5.632], [6.568, 5.79, 11.834], [1.07, 6.98, 12.353], [4.35, 5.27, 8.66], [6.373, 3.944, 7.051], [2.511, 8.274, 10.508], [0.784, 9.171, 7.419], [3.167, 4.187, 8.541], [0.428, 6.414, 10.976], [10.462, 4.966, 11.587], [6.188, 0.344, 5.522], [8.029, 0.079, 7.367], [1.421, 7.861, 8.105], [-0.025, 3.469, 10.838], [2.064, 2.247, 7.293], [4.922, 0.519, 7.874], [5.884, 1.635, 11.777], [10.311, 8.581, 6.282], [8.949, 4.845, 6.033], [3.718, 6.763, 8.74], [9.233, 9.747, 12.037], [8.442, 7.327, 12.814], [8.461, 4.561, 8.881], [4.536, 0.834, 9.39], [1.906, 10.106, 6.736], [2.13, 1.106, 6.159], [8.239, 10.284, 10.851], [5.07, 1.144, 6.374], [5.334, 5.141, 7.392], [3.343, 9.454, 11.242], [4.211, 8.756, 12.442], [5.582, 1.757, 10.179], [9.86, 7.331, 10.14], [7.746, 10.481, 5.761], [3.649, 1.097, 5.576], [9.071, 6.394, 5.528], [5.1, 4.819, 10.027], [10.225, 2.963, 16.682], [9.815, 1.931, 7.261], [0.899, 1.515, 5.161], [3.651, 8.042, 16.719], [9.45, 4.824, 7.59], [9.256, 0.728, 8.2], [8.181, 7.773, 7.688], [7.981, 8.925, 5.322], [5.899, 3.256, 12.214], [7.217, 0.682, 11.746], [8.751, 1.072, 5.044], [1.016, 9.253, 14.993], [7.87, 5.987, 9.42], [1.118, 3.158, 9.722], [3.617, 5.471, 16.957], [6.982, 8.414, 22.122], [5.222, 6.841, 17.318], [8.732, 5.83, 21.024], [5.23, 0.578, 21.021], [3.398, 4.094, 18.458], [5.23, 5.827, 21.025], [5.004, 2.656, 15.221], [6.979, 4.183, 18.476], [5.277, 3.031, 18.514], [8.694, 1.634, 17.385], [1.546, 3.05, 18.459], [1.729, 9.709, 22.492], [8.723, 3.06, 18.789], [-0.015, 4.421, 20.544], [-0.019, 5.873, 17.139], [-0.019, 8.417, 22.123], [1.73, 5.828, 21.028], [-0.023, 9.67, 20.539], [3.696, 0.077, 16.642], [5.193, 9.386, 14.798], [3.479, 9.666, 20.537], [-0.019, 3.164, 22.125], [6.982, 1.691, 20.733], [1.728, 2.015, 22.549], [5.27, 5.56, 18.92], [8.545, 6.818, 17.073], [8.965, 6.77, 15.296], [8.61, 5.589, 18.853], [8.732, 7.266, 22.55], [7.821, 9.405, 14.363], [5.23, 9.707, 22.494], [6.983, 9.507, 18.399], [-0.018, 6.947, 20.733], [7.004, 0.365, 16.877], [4.898, 0.824, 12.759], [8.729, 9.707, 22.498], [3.5, 9.477, 18.399], [8.732, 0.579, 21.023], [3.481, 8.414, 22.122], [0.214, 9.428, 18.413], [1.73, 7.268, 22.552], [5.222, 0.326, 18.82], [6.852, 5.51, 16.876], [6.983, 9.664, 20.538], [3.48, 6.94, 20.736], [6.791, 8.166, 16.681], [2.56, 8.914, 14.563], [8.874, 8.444, 18.259], [5.276, 1.6, 17.04], [-0.02, 1.698, 20.73], [1.412, 1.78, 16.734], [1.84, 8.193, 18.621], [6.982, 6.941, 20.734], [8.728, 4.456, 22.495], [1.869, 6.738, 17.005], [8.534, 0.372, 18.959], [10.355, 0.482, 17.218], [5.231, 2.015, 22.547], [3.477, 4.414, 20.542], [-0.056, 4.278, 18.403], [3.373, 2.587, 17.022], [6.978, 4.415, 20.539], [3.48, 1.692, 20.734], [5.229, 4.456, 22.497], [3.479, 3.163, 22.125], [8.732, 2.015, 22.551], [1.728, 0.58, 21.02], [5.265, 8.268, 18.726], [5.231, 7.266, 22.548], [6.981, 3.162, 22.123], [1.73, 4.458, 22.504], [0.885, 0.38, 14.955], [10.308, 5.95, 13.957], [6.561, 4.135, 14.936], [7.15, 2.899, 16.74], [4.034, 5.206, 12.469], [3.52, 2.836, 15.449], [3.094, 6.977, 13.329], [1.75, 6.269, 15.006], [3.81, 9.309, 15.578], [1.81, 5.515, 18.837], [1.553, 1.416, 13.101], [2.132, 2.618, 14.91], [10.397, 8.61, 13.997], [1.856, 0.289, 18.77], [0.746, 8.587, 16.467], [8.225, 4.845, 13.669], [6.639, 9.057, 15.264], [4.899, 9.878, 13.342]]}, "run_times": ["melt and quench of 2 cells with the learned potential PET-MAD, 64 runs (162 atoms): 2,547 to 5,842 s each on 4 vCPUs (AMD EPYC, Intel Xeon).", "r²SCAN relaxation, 128 runs (162 atoms): 96 to 943 s each on 16 vCPUs (AMD EPYC, Intel Xeon).", "HSE06 single point, 4 runs (162 atoms): 410 to 901 s each on 16 vCPUs (AMD EPYC, Intel Xeon)."]}